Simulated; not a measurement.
{"formula": "VO", "space_group": "Pmmn", "property": "sound speeds, the Debye temperature, and rough estimates of the thermal conductivity", "method": {"name": "Christoffel's equation for sound, starting from the crystal as relaxed in BEEF-vdW", "program": "VASP 6.6.1", "run_in": "BEEF-vdW", "by_quantity": ["Debye temperature, longitudinal speed of sound, transverse speed of sound: BEEF-vdW, from the elastic constants"], "in_general": "The elastic constants, from strained cells in the ground state's own method, give the speeds and the Debye temperature. Cahill's model gives the conductivity of a glass, and Slack's formula a rough one for the crystal, with no scattering calculated and the anharmonicity guessed from Poisson's ratio. In our test on 51 measured crystals, with r²SCAN's elastic constants, Slack's was typically off by a factor of 2.6, either way. The ground state's own program gives the stresses. Our own scripts fit the elastic constants to them, and apply the published formulas.", "caveats": ["Real VO has many of both its V and its O sites empty. This is the ideal structure, with none empty."]}, "structure": {"origin_choice": 2, "cell": {"a": 3.198, "b": 4.253, "c": 2.914}, "sites": [["V", "2a", 0.25, 0.25, 0.1959], ["O", "2b", 0.25, 0.75, 0.2974]], "relaxed_in": "BEEF-vdW", "starting_structure": "a calculated one from the Materials Project"}, "values": {"longitudinal_sound_speed_of_a_polycrystal_in_km/s": 6.48, "shear_sound_speed_of_a_polycrystal_in_km/s": 3.29, "Debye_mean_of_the_sound_speeds_in_km/s": 3.29, "highest_sound_speed_in_any_direction_in_km/s": 8.53, "lowest_sound_speed_in_any_direction_in_km/s": 1.48, "acoustic_impedance_of_a_polycrystal_in_MRayl": 36.3, "Debye_temperature_from_the_elastic_constants_in_K": 455, "least_lattice_thermal_conductivity_at_300_K_by_Cahill's_model_in_W/(m_K)": 1.28, "lattice_thermal_conductivity_at_300_K_by_Slack's_formula_in_W/(m_K)": 7.2}, "notes_on_the_results": {"notes": ["Sound, from the elastic constants by VASP's BEEF-vdW: in a polycrystal 6.48 km/s lengthwise and 3.29 in shear, from a bulk modulus of 154 GPa, a shear modulus of 60.7 GPa and a density of 5.61 g/cm³. Its acoustic impedance is 36.3 MRayl.", "The three waves' speeds in km/s are 7.79, 5.58 and 2.20 along a; 7.89, 2.20 and 1.48 along b; 6.39, 5.58 and 1.48 along c. Over all directions they range from 1.48 to 8.53.", "Debye temperature: 455 K, from a mean speed of 3.29 km/s, which is over the single crystal's directions and weights the slowest waves most.", "Cahill's model gives 1.28 W/(m K) at 300 K for the conductivity that its lattice would have as a glass, which is roughly the least that it could have.", "Slack's formula gives 7.2 W/(m K) at 300 K, for 4 atoms in the primitive cell and a Grüneisen parameter of 1.95, which is only guessed from Poisson's ratio, 0.33. No scattering of phonons was calculated."]}, "run_times": {"this_calculation": ["The learned potential PET-OMat, finite-difference Hessian to precondition DFT's relaxation, 7 runs (8 atoms): 8 to 9 s each on 4 vCPUs (AMD EPYC), summing to 57 s.", "VASP, BEEF-vdW relaxation in a fixed cell for the elastic constants, 7 runs (8 atoms, 630 k-points, spin-polarised): from 6.8 min (3 steps) to 13 min (4 steps) on 16 vCPUs, summing to 62 min.", "Together these used 17 vCPU-hours."]}}